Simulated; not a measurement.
{"formula": "C5H4ClN3O2", "space_group": "Pnma", "property": "electric field gradients and quadrupole couplings", "method": {"name": "r²SCAN+rVV10", "program": "dft", "known_error": "In our tests on 74 crystals, 83 quadrupole couplings of various elements lay typically 10% from the measured ones, and within 25% four times in five, though small ones can be far off."}, "notes": ["The gradients are for atoms at rest. Vzz is the tensor's principal value of largest size. A coupling is the size of eQVzz/h, for the isotope's tabulated quadrupole moment Q (Stone, IAEA, INDC(NDS)-0833, 2021). A site's number counts its element's sites in the structure's order.", "Our tests had no ²H, and no ¹⁴N in a molecule. Where water or a CH₃, NH₃ or NH₄ group turns, a measured coupling is an average, and can be far smaller.", "The remaining notes are on the crystal's structure and ground state.", "In a crystal of molecules, the gap in r²SCAN+rVV10 was typically 35 to 45% narrower than by G₀W₀ in our tests."], "caution": "Some of these results are doubtful; see the notes after them.", "structure": {"cell": {"a": 14.422, "b": 5.954, "c": 7.21}, "sites": [["C", "4c", 0.074, 0.25, 0.0591], ["C", "4c", 0.0918, 0.25, 0.8731], ["C", "4c", 0.1493, 0.25, 0.1848], ["C", "4c", 0.2387, 0.25, 0.1009], ["C", "4c", 0.2468, 0.25, 0.9076], ["H", "4c", 0.0037, 0.25, 0.1116], ["H", "4c", 0.0651, 0.25, 0.4082], ["H", "4c", 0.1821, 0.25, 0.4633], ["H", "4c", 0.3153, 0.25, 0.8464], ["O", "4c", 0.3159, 0.25, 0.3795], ["O", "4c", 0.397, 0.25, 0.1269], ["N", "4c", 0.1318, 0.25, 0.3658], ["N", "4c", 0.1755, 0.25, 0.7922], ["N", "4c", 0.3217, 0.25, 0.2083], ["Cl", "4c", -0.0023, 0.25, 0.7233]], "relaxed_in": "r²SCAN+rVV10", "starting_structure": "a measured one from the Crystallography Open Database"}, "values": {"sites": {"C1": {"Vzz_1e21_V_per_m2": 1.49, "asymmetry": 0.63}, "C2": {"Vzz_1e21_V_per_m2": -2.98, "asymmetry": 0.29}, "C3": {"Vzz_1e21_V_per_m2": 3.25, "asymmetry": 0.62}, "C4": {"Vzz_1e21_V_per_m2": 2.81, "asymmetry": 0.28}, "C5": {"Vzz_1e21_V_per_m2": 3.44, "asymmetry": 0.54}, "H1": {"Vzz_1e21_V_per_m2": 2.75, "asymmetry": 0.09, "isotope": "2H", "quadrupole_coupling_size_MHz": 0.19, "highest_NQR_line_MHz": 0.147}, "H2": {"Vzz_1e21_V_per_m2": 3.6, "asymmetry": 0.16, "isotope": "2H", "quadrupole_coupling_size_MHz": 0.249, "highest_NQR_line_MHz": 0.197}, "H3": {"Vzz_1e21_V_per_m2": 3.45, "asymmetry": 0.12, "isotope": "2H", "quadrupole_coupling_size_MHz": 0.239, "highest_NQR_line_MHz": 0.186}, "H4": {"Vzz_1e21_V_per_m2": 2.81, "asymmetry": 0.05, "isotope": "2H", "quadrupole_coupling_size_MHz": 0.194, "highest_NQR_line_MHz": 0.148}, "O1": {"Vzz_1e21_V_per_m2": -21.5, "asymmetry": 0.8, "isotope": "17O", "quadrupole_coupling_size_MHz": 13.3, "highest_NQR_line_MHz": 3.64}, "O2": {"Vzz_1e21_V_per_m2": -21.0, "asymmetry": 0.84, "isotope": "17O", "quadrupole_coupling_size_MHz": 13.0, "highest_NQR_line_MHz": 3.53}, "N1": {"Vzz_1e21_V_per_m2": -6.43, "asymmetry": 0.45, "isotope": "14N", "quadrupole_coupling_size_MHz": 3.18, "highest_NQR_line_MHz": 2.74}, "N2": {"Vzz_1e21_V_per_m2": -8.01, "asymmetry": 0.14, "isotope": "14N", "quadrupole_coupling_size_MHz": 3.96, "highest_NQR_line_MHz": 3.11}, "N3": {"Vzz_1e21_V_per_m2": -1.97, "asymmetry": 0.52, "isotope": "14N", "quadrupole_coupling_size_MHz": 0.972, "highest_NQR_line_MHz": 0.855}, "Cl": {"Vzz_1e21_V_per_m2": 34.1, "asymmetry": 0.16, "Vzz_axis": "towards a neighbouring C", "isotope": "35Cl", "quadrupole_coupling_size_MHz": 67.4, "highest_NQR_line_MHz": 33.9}}}, "ground_state": {"method": "r²SCAN+rVV10", "program": "dft", "energy_above_hull_meV_per_atom": 429, "magnetic_order": "none"}, "notes_on_the_results": {"notes": ["By Löwdin's projections, Cl's p orbital along the axis of Vzz holds 1.27 electrons, and the two across it 1.92 each on average. These counts move charge from anions to cations, so they compare only between sites with like neighbours, and to about 0.03 electron. In our tests such counts followed large changes of a gradient, but not always those of about 10%.", "Where the asymmetry is near 1, Vzz's sign and axis say little.", "The remaining notes are on the crystal's structure and ground state.", "Its volume ends 7% smaller than in the measured structure from which it began. The calculation leaves out thermal and zero-point expansion."]}, "run_times": {"this_property": ["r²SCAN+rVV10 single point with electric field gradients (60 atoms, 60 k-points): 28 s on 16 vCPUs (Intel Xeon).", "r²SCAN+rVV10 single point (60 atoms, 60 k-points): 25 s on 16 vCPUs (Intel Xeon).", "Together these used 14 vCPU-minutes."]}}